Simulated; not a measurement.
{"title": "Diffusion of Au through RhAl, by Al vacancies", "series": ["Au in intermetallic compounds, on a host atom's site", "Guests in RhAl, on the Al site"], "method": "Plane-wave PAW DFT in our DFT code, in a neutral periodic cell of the ideal crystal, of fixed size, at 0 K, with no zero-point energy or spin–orbit coupling. The learned potential PET-OMat-S 1.0 proposed starting structures, and gives none of the values. r²SCAN relaxed them with quicker settings: a 2×2×2 k-mesh, a smearing of 0.2 eV, coarser grids, larger cores for a host's late metals, and plane waves that fade out around 390 eV. r²SCAN's energies are single points at those structures, on a 8×8×8 mesh (interpolated from a coarser one) with that cutoff at 450 eV and a search for lower electronic and magnetic states, and are extrapolated from a smearing of 0.1 eV to none. PBEsol, RPBE and optB86b-vdW gave single points on the coarse mesh, with spin only where r²SCAN has moments and with those structures stretched to each one's own lattice, and take r²SCAN's correction for the mesh.", "search": "The potential found 14 forms and tried 39 paths between them. r²SCAN then made 15 relaxations, screened the saddles that could matter by single points, and made 5 climbing-image elastic bands, from bent starts. No saddle's vibrations were calculated. The search allows one vacancy, within 5.4 Å of the guest, and at most one host atom on a wrong site, so it leaves out clusters of vacancies. This is diffusion through the perfect lattice, while in a real film grain boundaries are often much faster.", "definitions": "The migration barrier is the highest saddle of the lowest path found on which the guest can travel without end, over the defect's lowest form. The pair has to travel as a whole, so the vacancy must also get round the guest, or leave it and come back. A binding energy is positive where the two attract. The activation energies are the highest saddle over the lone guest on its site, with and without the cost of making the vacancy, and hold at low temperature while few guests are paired. But where a vacancy costs less than the binding energy, most guests on these sites are paired in equilibrium, so the one with equilibrium vacancies counts from the pair, and equals the migration barrier. Clusters aren't allowed for. A guest that prefers another sort of site has to pay that difference too. A removed host atom goes to a reservoir at either of two limits. Each is where the host meets that pure element (face-centred cubic Rh; face-centred cubic Al) or, if that comes first, where the other element's vacancies cost nothing. Each method has its own limits, which are named as in r²SCAN. These are outer bounds, which ignore antisites, the host's other compounds and any that the guest would form. A relaxation volume is by how much the defect would swell a free crystal, and directions are on the conventional cell's three axes.", "known_errors": "Against measurements, the main method's activation energies with equilibrium vacancies, taken at a pure element's chemical potential or midway between the two and not at these records' narrower limits, were 51% off on average (2.25 eV, and at worst 101% too high, for Mo in MoSi₂) for 10 cases in TiC, ZrC, NbC, NiAl, MoSi₂, TiSi₂, CoSi₂ and TiN, and 9 were too high. That misses our mark for the values. The other functionals erred alike. The cell's size and the search's limits explain a part. The rest, which wasn't tested, is probably that real samples are off stoichiometry, and diffuse by clusters of defects or along boundaries. So diffusion in a real film may be many decades faster. The barrier wasn't checked apart from the other terms. In tests, a final mesh 1.6 times as dense moved 9 barriers by 0.01 eV on average (0.4% of their size, and 0.03 eV at most), and 21 vacancies' formation energies by 0.03 eV on average (1.4% of their size, and 0.13 eV at most). Cells of twice the size moved 14 barriers by 0.09 eV on average (3.0% of their size, and 0.39 eV at most), and 12 vacancies' formation energies by 0.07 eV on average (2.3% of their size, and 0.29 eV at most). VASP in our DFT code's place moved 7 barriers by 0.01 eV on average (0.3% of their size, and 0.02 eV at most), and 4 vacancies' formation energies by 0.01 eV on average (0.3% of their size, and 0.02 eV at most). The search can miss a lower path or form. Of 53 routes that a test searched again, twice as hard and with other potentials, 4 ended with a saddle or a resting form over 0.1 eV lower, and 2 with one that much higher, by up to 23% of the barrier. Binding energies are less sure in proportion. The denser mesh moved 7 of them by 0.03 eV on average (9% of their size, and 0.06 eV at most), and the larger cells moved 10 by 0.04 eV (10%, and 0.14 eV at most).", "host": {"name": "RhAl", "structure": "CsCl type", "space_group": "Pm-3m (221)", "r²SCAN lattice constants, Å": [2.979, 2.979, 2.979], "r²SCAN bulk modulus, GPa": 213, "supercell": "108 sites, at least 12.64 Å from their images", "formation energy, eV per atom": {"r²SCAN": -1.16, "PBEsol": -1.09, "RPBE": -1.06, "optB86b-vdW": -1.07}, "r²SCAN mean Bader charges, e": {"Rh": -2.15, "Al": 2.15}, "r²SCAN chemical potentials, in eV from the pure elements'": {"Rh-rich (where Al vacancies cost nothing)": {"Rh": -0.2, "Al": -2.13}, "Al-rich (where Rh vacancies cost nothing)": {"Rh": -1.98, "Al": -0.34}}}, "values": {"migration barrier, eV": {"r²SCAN": 2.65, "PBEsol": 2.7, "RPBE": 2.33, "optB86b-vdW": 2.48}, "vacancy's formation energy, eV": {"against pure Al": {"r²SCAN": 2.13, "PBEsol": 2.22, "RPBE": 1.89, "optB86b-vdW": 2.02}, "Rh-rich (where Al vacancies cost nothing)": {"r²SCAN": 0.0, "PBEsol": 0.05, "RPBE": 0.0, "optB86b-vdW": 0.0}, "Al-rich (where Rh vacancies cost nothing)": {"r²SCAN": 1.78, "PBEsol": 1.98, "RPBE": 1.59, "optB86b-vdW": 1.73}}, "activation energy with equilibrium vacancies, eV": {"Rh-rich (where Al vacancies cost nothing)": {"r²SCAN": 2.76, "PBEsol": 2.84, "RPBE": 2.44, "optB86b-vdW": 2.58}, "Al-rich (where Rh vacancies cost nothing)": {"r²SCAN": 4.54, "PBEsol": 4.78, "RPBE": 4.03, "optB86b-vdW": 4.31}}, "binding energy of the lowest pair, eV": {"r²SCAN": -0.11, "PBEsol": -0.09, "RPBE": -0.11, "optB86b-vdW": -0.1}, "activation energy at a fixed concentration of vacancies, eV": {"r²SCAN": 2.76, "PBEsol": 2.8, "RPBE": 2.44, "optB86b-vdW": 2.58}, "r²SCAN binding energy of a pair 5.16 Å apart, partly with the quicker settings, eV": -0.17, "the path's highest hop that moves the guest": {"in which": "the guest moves 2.86 Å", "its top over the lowest pair, eV": {"r²SCAN": 2.65, "PBEsol": 2.7, "RPBE": 2.33, "optB86b-vdW": 2.48}}, "directions": "That barrier is for travel in all three dimensions.", "agreement": "r²SCAN, PBEsol, RPBE and optB86b-vdW put the migration barrier from 2.33 to 2.70 eV, a spread of 14% of r²SCAN's value."}, "rates": {"about": "Each is log₁₀ of a rate in s⁻¹, as ν exp(−E/kT) with that functional's energy. ν is 2.8 THz, the frequency in a sine-shaped well of the limiting hop's r²SCAN height, length and mass. That leaves out the entropy and the number of equivalent hops, which can add two or more decades, and an error of 0.1 eV is 0.75 decades at 400 °C.", "one pair's passages over the highest saddle": {"100 °C": {"r²SCAN": -23.3, "PBEsol": -24.0, "RPBE": -19.1, "optB86b-vdW": -21.1}, "400 °C": {"r²SCAN": -7.4, "PBEsol": -7.8, "RPBE": -5.0, "optB86b-vdW": -6.1}, "800 °C": {"r²SCAN": 0.0, "PBEsol": -0.2, "RPBE": 1.5, "optB86b-vdW": 0.8}}}, "the lowest form, in r²SCAN": {"form": "The guest is on a site of Al, 0.01 Å from its centre. Empty site: Al (4.2 Å from the guest).", "guest's nearest atoms' distances, Å": {"Rh": [2.67, 2.67, 2.68, 2.68, 2.68, 2.68, 2.68, 2.69], "Al": [2.93, 2.93, 2.95, 2.95, 2.96, 2.96]}, "guest's Bader charge, e": -0.56, "guest's Bader volume, Å³": 16.8, "guest's moment, μB": 0.0, "relaxation volume, Å³": -0.3, "atoms around the guest (x y z from it, Å)": "Rh 1.54 -1.55 1.54; Rh 1.54 1.55 1.54; Rh -1.56 -1.54 1.54; Rh -1.56 1.54 1.54; Rh 1.54 -1.54 -1.56; Rh 1.54 1.54 -1.56; Rh -1.55 -1.54 -1.55; Rh -1.55 1.55 -1.55; Al 0.01 -2.93 0.01; Al 0.01 2.93 0.01; Al 0.05 0.00 2.95; Al 2.95 0.00 0.05; Al -2.96 0.00 -0.01; Al -0.01 0.00 -2.96"}, "the highest saddle, in r²SCAN": {"on a hop in which": "the guest moves 2.86 Å", "guest's nearest atoms' distances, Å": {"Rh": [2.46, 2.47, 2.47, 2.47]}, "guest's Bader charge, e": -0.27, "guest's Bader volume, Å³": 19.4, "guest's moment, μB": 0.0, "relaxation volume, Å³": 8.0, "atoms around the guest (x y z from it, Å)": "Rh 1.73 0.00 -1.75; Rh 1.73 0.00 1.76; Rh -1.76 0.00 -1.73; Rh -1.76 0.00 1.74; Al 2.93 1.46 0.00; Al 2.93 -1.46 0.00; Al -0.02 1.46 -2.94; Al -0.02 -1.46 -2.94; Al -0.02 -1.46 2.95; Al -0.02 1.46 2.95; Al -2.96 1.46 0.00; Al -2.96 -1.46 0.00"}, "path": {"about": "Energies here are r²SCAN's with the quicker settings, over form A, which is the lowest with the final ones. These hops can be repeated without end, and each round advances the guest by 2.11 Å along [1 0 -1] on average.", "forms": {"A": {"energy, eV": 0.0, "form": "The guest is on a site of Al, 0.01 Å from its centre. Empty site: Al (4.2 Å from the guest)."}, "B": {"energy, eV": 0.02, "form": "The guest is on a site of Al, 0.06 Å from its centre. Empty site: Al (2.9 Å from the guest)."}}, "hops": [{"from": "A", "to": "B", "in which": "an atom of Al moves 2.87 Å", "top, eV": 2.0}, {"from": "B", "to": "B", "in which": "the guest moves 2.86 Å", "top, eV": 2.66}, {"from": "B", "to": "A", "in which": "an atom of Al moves 2.87 Å", "top, eV": 2.0}]}, "run_times": ["r²SCAN relaxation of the perfect supercell, in our DFT code (108 atoms): 87 s on 16 vCPUs (AMD EPYC).", "r²SCAN single points at the full cutoff, on the fine mesh with a search for lower electronic states, and on the coarse mesh, in our DFT code, 6 runs (107 to 108 atoms): 42 to 49 s each on one H100.", "single points in PBEsol, RPBE, optB86b-vdW, in our DFT code, 4 runs (107 to 108 atoms): 9 to 20 s each on one H100.", "relaxations of a reference crystal or molecule in each functional, in our DFT code, 8 runs (1 to 2 atoms): 5 to 16 s each on 8 vCPUs (AMD EPYC, Intel Xeon).", "a search for forms and paths with the learned potential PET-OMat-S 1.0, which only proposes structures (107 atoms): 254 s on 8 vCPUs (Intel Xeon).", "a stretch of the search for the lowest path, which is many r²SCAN relaxations and elastic bands, in our DFT code (107 atoms): 96 s on one H100.", "a search for single sites' forms with the learned potential PET-OMat-S 1.0, which only proposes structures, 2 runs (107 to 108 atoms): 52 to 154 s each on 4 vCPUs (AMD EPYC, Intel Xeon).", "r²SCAN relaxations of one site, in our DFT code, 2 runs (107 to 108 atoms): 36 to 57 s each on 8 vCPUs (AMD EPYC, AMD EPYC 9755)."]}